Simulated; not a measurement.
{"series": "Core levels of the products of the adsorption of the compounds SiX4 on bare α-Al₂O₃(0001)", "what_changes": "the ligands", "about": "These values are gathered from the members' own records, and the series may have further members that aren't given here. A pair of members is compared in the methods that have both. The methods disagree on it if two put it in opposite orders, each by more than any stated margin, and it's otherwise too close to tell if one is within that margin. Signs are counted likewise. A percentage is null where the mean size is within the margin. Agreement between methods doesn't show that they're right.", "quantities": [{"quantity": "Si 2p3/2 binding energy from the clean face's vacuum level, in eV", "methods_and_checks": ["Plane-wave PAW DFT in VASP 6.6.1, as the difference of total energies with and without a core hole, corrected on a surface for the hole's periodic images. Each functional takes the same structure, which r²SCAN+rVV10 in our DFT code relaxed, mostly from a learned potential's proposal. Each element's binding energies are tied to one measured line, so the functionals' agreement on their size shows little, and it's their changes between members that test them. The runs have a frozen core, and on our test molecules r²SCAN's 2p shifts of Al, Si, P and S were on average 6 to 7% larger than all-electron PySCF's, by up to 0.6 eV, and some metals' were off by as large a share or more. A small shift whose initial- and final-state parts nearly cancel can be off by a larger one. A member with unlike atoms of an element gives the sort that its note names. Unless the quantity names an element, that atom can be of another element from one member to the next, as the one that binds comes first. Outside metals each face has its own zero, its vacuum level, so a change of binding energy between faces includes that of their potentials, and spectra wouldn't show it as it stands. Members can differ in their site and coverage, and their own records have the known errors."], "members": [{"member": "SiH4", "note": "2p3/2 of Si in SiH3, bonded to 3 H, and to O of the surface; its sort is unchecked against measurements", "r²SCAN": 107.08, "HSE06": 107.13, "PBEsol": 106.96}, {"member": "SiCl4", "note": "2p3/2 of Si in Cl3Si, bonded to 3 Cl, and to O of the surface; its sort is unchecked against measurements", "r²SCAN": 108.91, "HSE06": 108.97, "PBEsol": 108.69}, {"member": "SiBr4", "note": "2p3/2 of Si in Br3Si, bonded to 3 Br, and to 3 O and Al of the surface; its sort is unchecked against measurements", "r²SCAN": 108.74, "HSE06": 108.85, "PBEsol": 108.51}, {"member": "SiI4", "note": "2p3/2 of Si in I3Si, bonded to 3 I, and to O of the surface; its sort is unchecked against measurements", "r²SCAN": 107.84, "HSE06": 108.0, "PBEsol": 107.7}], "agreement": {"margin": 0.1, "all methods": {"on_each_member's_sign": {"agree": 4, "disagree": 0}, "on_each_pair's_order": {"agree": 6, "disagree": 0}}, "HSE06 against r²SCAN": {"on_each_member's_sign": {"agree": 4, "disagree": 0}, "on_each_pair's_order": {"agree": 6, "disagree": 0}, "mean_difference": 0.095, "mean_absolute_difference_as_percent_of_the_mean_size": 0.1, "mean_absolute_difference_in_changes_between_members_as_percent_of_their_mean_size": 5.9}, "PBEsol against r²SCAN": {"on_each_member's_sign": {"agree": 4, "disagree": 0}, "on_each_pair's_order": {"agree": 6, "disagree": 0}, "mean_difference": -0.177, "mean_absolute_difference_as_percent_of_the_mean_size": 0.2, "mean_absolute_difference_in_changes_between_members_as_percent_of_their_mean_size": 6.4}}}, {"quantity": "shift of the named atom's line from the free molecule's, in eV", "methods_and_checks": ["Plane-wave PAW DFT in VASP 6.6.1, as the difference of total energies with and without a core hole, corrected on a surface for the hole's periodic images. Each functional takes the same structure, which r²SCAN+rVV10 in our DFT code relaxed, mostly from a learned potential's proposal. Each element's binding energies are tied to one measured line, so the functionals' agreement on their size shows little, and it's their changes between members that test them. The runs have a frozen core, and on our test molecules r²SCAN's 2p shifts of Al, Si, P and S were on average 6 to 7% larger than all-electron PySCF's, by up to 0.6 eV, and some metals' were off by as large a share or more. A small shift whose initial- and final-state parts nearly cancel can be off by a larger one. A member with unlike atoms of an element gives the sort that its note names. Unless the quantity names an element, that atom can be of another element from one member to the next, as the one that binds comes first. Outside metals each face has its own zero, its vacuum level, so a change of binding energy between faces includes that of their potentials, and spectra wouldn't show it as it stands. Members can differ in their site and coverage, and their own records have the known errors."], "members": [{"member": "SiH4", "note": "2p3/2 of Si in SiH3, bonded to 3 H, and to O of the surface; counted from free SiH4's Si bonded to 4 H; its sort is unchecked against measurements", "r²SCAN": -0.02, "HSE06": 0.03, "PBEsol": -0.14}, {"member": "SiCl4", "note": "2p3/2 of Si in Cl3Si, bonded to 3 Cl, and to O of the surface; counted from free SiCl4's Si bonded to 4 Cl; its sort is unchecked against measurements", "r²SCAN": -1.29, "HSE06": -1.31, "PBEsol": -1.3}, {"member": "SiBr4", "note": "2p3/2 of Si in Br3Si, bonded to 3 Br, and to 3 O and Al of the surface; counted from free SiBr4's Si bonded to 4 Br; its sort is unchecked against measurements", "r²SCAN": -0.92, "HSE06": -0.88, "PBEsol": -0.97}, {"member": "SiI4", "note": "2p3/2 of Si in I3Si, bonded to 3 I, and to O of the surface; counted from free SiI4's Si bonded to 4 I; its sort is unchecked against measurements", "r²SCAN": -0.95, "HSE06": -0.9, "PBEsol": -1.01}], "agreement": {"margin": 0.1, "all methods": {"on_each_member's_sign": {"agree": 3, "disagree": 0, "too_close_to_tell": 1}, "on_each_pair's_order": {"agree": 5, "disagree": 0, "too_close_to_tell": 1}}, "HSE06 against r²SCAN": {"on_each_member's_sign": {"agree": 3, "disagree": 0, "too_close_to_tell": 1}, "on_each_pair's_order": {"agree": 5, "disagree": 0, "too_close_to_tell": 1}, "mean_difference": 0.03, "mean_absolute_difference_as_percent_of_the_mean_size": 5.0, "mean_absolute_difference_in_changes_between_members_as_percent_of_their_mean_size": 5.7}, "PBEsol against r²SCAN": {"on_each_member's_sign": {"agree": 3, "disagree": 0, "too_close_to_tell": 1}, "on_each_pair's_order": {"agree": 5, "disagree": 0, "too_close_to_tell": 1}, "mean_difference": -0.06, "mean_absolute_difference_as_percent_of_the_mean_size": 7.5, "mean_absolute_difference_in_changes_between_members_as_percent_of_their_mean_size": 8.9}}}, {"quantity": "shift from the substrate's own line, of a surface atom that the species has changed, in eV", "methods_and_checks": ["Plane-wave PAW DFT in VASP 6.6.1, as the difference of total energies with and without a core hole, corrected on a surface for the hole's periodic images. Each functional takes the same structure, which r²SCAN+rVV10 in our DFT code relaxed, mostly from a learned potential's proposal. Each element's binding energies are tied to one measured line, so the functionals' agreement on their size shows little, and it's their changes between members that test them. The runs have a frozen core, and on our test molecules r²SCAN's 2p shifts of Al, Si, P and S were on average 6 to 7% larger than all-electron PySCF's, by up to 0.6 eV, and some metals' were off by as large a share or more. A small shift whose initial- and final-state parts nearly cancel can be off by a larger one. A member with unlike atoms of an element gives the sort that its note names. Unless the quantity names an element, that atom can be of another element from one member to the next, as the one that binds comes first. Outside metals each face has its own zero, its vacuum level, so a change of binding energy between faces includes that of their potentials, and spectra wouldn't show it as it stands. Members can differ in their site and coverage, and their own records have the known errors."], "members": [{"member": "SiH4", "note": "1s of surface O bonded to 2 Al, and to Si of the species; its sort is unchecked against measurements", "r²SCAN": 1.9, "HSE06": 1.91, "PBEsol": 1.82}, {"member": "SiCl4", "note": "1s of surface O bonded to 2 Al, and to Si of the species; its sort is unchecked against measurements", "r²SCAN": 2.16, "HSE06": 2.17, "PBEsol": 2.05}, {"member": "SiBr4", "note": "2p3/2 of surface Al bonded to 3 O, and to Br of the species; the mean of 1 at -0.81 and 3 at 0.52 in r²SCAN; its sort is unchecked against measurements", "r²SCAN": 0.18, "HSE06": 0.24, "PBEsol": 0.25}, {"member": "SiI4", "note": "1s of surface O bonded to Al, and to Si of the species; its sort is unchecked against measurements", "r²SCAN": 1.08, "HSE06": 1.11, "PBEsol": 1.02}], "agreement": {"margin": 0.1, "all methods": {"on_each_member's_sign": {"agree": 4, "disagree": 0}, "on_each_pair's_order": {"agree": 6, "disagree": 0}}, "HSE06 against r²SCAN": {"on_each_member's_sign": {"agree": 4, "disagree": 0}, "on_each_pair's_order": {"agree": 6, "disagree": 0}, "mean_difference": 0.0275, "mean_absolute_difference_as_percent_of_the_mean_size": 2.1, "mean_absolute_difference_in_changes_between_members_as_percent_of_their_mean_size": 2.5}, "PBEsol against r²SCAN": {"on_each_member's_sign": {"agree": 4, "disagree": 0}, "on_each_pair's_order": {"agree": 6, "disagree": 0}, "mean_difference": -0.045, "mean_absolute_difference_as_percent_of_the_mean_size": 6.0, "mean_absolute_difference_in_changes_between_members_as_percent_of_their_mean_size": 8.3}}}]}